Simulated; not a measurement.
{"formula": "ZnS", "space_group": "P6_3mc", "property": "point defect", "of": {"defect": "F on S's site", "site": ["S", "2b", "1/3", "2/3", 0.2916]}, "method": {"name": "r²SCAN supercell at one k-point, searched from several starting structures in PBEsol, corrected for its size, and set against HSE06's band edges, with the energies of the states that are stable or nearly so from a larger supercell of 192 atoms", "program": "VASP 6.6.1, with our DFT code for the band edges and the permittivity, and pydefect 0.10.1 for the correction", "known_error": "Twenty donors' levels were 0.15 eV from measured ones on average, but the seven deeper than 0.1 eV were 0.4 off and the worst 1.4; formation energies were 0.5 eV off for Schottky and Frenkel pairs, nearly all in halides, and a like calculation of neutral oxygen vacancies was 0.8 eV off; those tests had no larger supercell."}, "notes": ["Only the nearest neighbours are listed, so longer bonds may be left out. An element's sites are numbered in the order in which the structure lists them. HSE06 often makes so wide a gap too narrow, by a few tenths of an eV or, in the widest, by over 2 eV, so levels may lie further from one edge or both than is given, and one just inside the true gap may be missed. The edges' error also passes into the formation energies of charged states, and of those with a shallow or localised carrier.", "The remaining notes are on the crystal's structure and ground state.", "The gap in r²SCAN is typically 20 to 30% too narrow, by our tests."], "caution": "Some of these results are doubtful; see the notes after them.", "structure": {"cell": {"a": 3.81, "c": 18.689}, "sites": [["Zn", "2a", 0, 0, 0], ["Zn", "2b", "1/3", "2/3", 0.1668], ["Zn", "2b", "1/3", "2/3", 0.8332], ["S", "2a", 0, 0, 0.1251], ["S", "2b", "1/3", "2/3", 0.2916], ["S", "2b", "1/3", "2/3", 0.9581]], "relaxed_in": "r²SCAN", "starting_structure": "a calculated one from the Materials Project"}, "values": {"host_band_gap_eV": 3.39, "stable_charges": [1, -1], "transition_levels": [{"charges": "+1/-1", "above_valence_band_eV": 2.53, "below_conduction_band_eV": 0.86}], "formation_energy_with_fermi_level_at_valence_band_top_eV": {"+1": -0.7, "-1": 4.36}, "formation_energy_with_fermi_level_in_mid_gap_eV": 1.0, "growth_for_these_energies": {"favours_the_defect": "most", "chemical_potentials_from_elements_at_0_K_eV": {"F": -3.89, "S": -1.96}, "in_equilibrium_with": ["elemental Zn", "solid ZnF₂ from the Materials Project"]}}, "ground_state": {"method": "r²SCAN", "program": "our DFT code", "energy_above_hull_meV_per_atom": 0, "magnetic_order": "none"}, "notes_on_the_results": {"notes": ["Charges from +1 to −1 were calculated, in a supercell of 84 atoms whose images lie 10.1 Å apart. There, at one mean-value k-point, away from Γ, VASP relaxed 42 defect structures with PBEsol, and then, with r²SCAN, the best at each charge that the defect held. A relaxation stops, often at its first step in the second functional, once it is predicted to gain under 4 meV more in the first or 8 meV in the second, and that gain is counted. One that runs out of steps may have up to 50 meV left. The size correction (after Kumagai and Oba) uses a static permittivity of 8.4 to 8.6 by axis. Each of three sites of S had its own search through the charges. The numbers here are for the site S2, on which the defect costs least in r²SCAN, to within 0.05 eV, at a charge of −1.", "Aligned by the mean electrostatic potential, HSE06's valence-band top lies 0.46 eV below r²SCAN's, and its conduction-band bottom 0.19 eV above r²SCAN's, whose gap is 2.74 eV with the supercell's settings. Unless it is said below, a deep level stays put while those edges move, so its depth changes by that edge's shift.", "With r²SCAN, VASP also relaxed the states that are stable or nearly so in a larger supercell, of 192 atoms whose images lie 15.2 Å apart, and corrected them likewise. That changed their energies by −0.02 eV at +1, −0.02 eV at 0, −0.01 eV at 0 with the electron trapped and +0.01 eV at −1. The results include those changes, while the structures, the relaxation that follows a capture and any other state's energy are the first cell's. Counting from the valence-band top, the first cell alone gave (+1/−1) at 2.52 eV.", "The level (+1/−1) takes more than one electron at once (negative U), and there the charge 0 lies 0.14 eV higher with its electron self-trapped (and its self-interaction taken out).", "At a charge of +1, it has 3 Zn at 2.20 to 2.23 Å, where S had 4 Zn at 2.33 Å (of which 1 Zn is now 3.30 Å away), and lies 0.4 Å off the site. At a charge of −1, it has 2 Zn at 1.98 Å, where S had 4 Zn at 2.33 Å (of which 2 Zn are now 2.69 to 2.90 Å away), and lies 1.1 Å off the site, and 2 Zn atoms have moved 0.6 to 0.7 Å towards the defect's site.", "The following capture's numbers are only for information, and aren't settled, since one of its two states is never stable. At a charge of 0 the defect can capture a hole from the valence-band top, which frees 2.67 eV. The atoms then move, by 7.1 amu^½ Å in mass-weighted distance, and give 1.11 eV to phonons, so the emission peaks at 1.56 eV. Of that relaxation, 0.10 eV is the correction for the cell's size, mostly for the ions' polarisation beyond it. The motion and its forces are only those within the cell. By the forces that set off that motion, the phonons' mean energy is 23 meV, and so the Huang–Rhys factor is 48. That makes the band 0.38 eV wide at half its height in the cold, and 0.58 eV at 300 K. The two states' parabolas cross 0.55 eV up, which is the classical barrier to capture without light. Any error in HSE06's gap passes into these energies. This capture is at the level (+1/0), 2.67 eV above the valence-band top and 0.73 eV below the conduction-band bottom. That isn't among the levels above, since the state at a charge of 0 misses being stable by 0.14 eV where it comes nearest. In that state the electron traps itself. It is shared by two Zn, which close from 3.76 to 3.25 Å and hold 22% and 20% of its orbital.", "The levels on the other sites are only for information, and are from r²SCAN's energies in the first supercell, counted from HSE06's valence-band top. On S1 it costs 0.02 eV less in mid-gap, and has (+1/−1) at 2.55 eV. On S3 it costs 0.01 eV more in mid-gap, and has (+1/−1) at 2.49 eV.", "With the Fermi level at the valence-band top, the formation energy is 1.97 eV at a charge of 0. By these runs that charge is never stable.", "F₂ is taken as no richer than at 1000 K and 1 bar, and all else is at 0 K. With the Fermi level less than 0.70 eV above the valence-band top its energy is below zero, so it would form until it had pushed the Fermi level back.", "Another form of this crystal is 1 meV per atom lower, so this one may be unstable to a distortion that this supercell can't hold."]}, "run_times": {"this_property": ["Our DFT code, r²SCAN single point (12 atoms, 72 k-points): 22 s on 4 vCPUs (Intel Xeon).", "Our DFT code, HSE06 single point (12 atoms, 72 k-points): 31 s on 16 vCPUs (AMD EPYC).", "Our DFT code, r²SCAN single point with band energies (12 atoms, 128 k-points, bands at 4 k-points): 31 s on 4 vCPUs (Intel Xeon).", "Our DFT code, r²SCAN DFPT Γ-point phonons, permittivity and Born charges with their ground state (12 atoms, 98 k-points, further k-points of its own for the field's response): 44 s on 16 vCPUs (AMD EPYC).", "pydefect, finite-size charge corrections, 69 runs: 2 to 6 s each on 4 vCPUs, summing to 3.3 min.", "Its runs, timed or not, include those on the perfect crystal, and any on an element, but not those behind its hull of competing phases."]}}